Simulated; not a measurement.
{"material": "amorphous Ag₂₀Te₆₆Se₁₄", "family": "selector and phase-change alloys", "design": {"base": "Te", "second": "Se", "second_percent": 14, "third": "Ag", "third_percent": 20, "fourth": null, "fourth_percent": 0}, "nominal_atomic_percent": {"Ag": 20.0, "Se": 14.0, "Te": 66.0}, "method": "One cell of this glass, which learned potentials quenched from the melt and DFT then relaxed. One cell's values scatter about the glass's. The melts were cooled under a load, which was chosen to bring six trial glasses near their measured densities. So fast a quench leaves more disorder than a real glass has, and the composition may really crystallise or unmix. VASP then calculated the cells in r²SCAN+rVV10 at one k-point, without spin. A cell counts as relaxed if no force is over 0.15 eV/Å. A learned potential proposes how the ions follow a strain or a field, and directions in which it slides are pinned. That can leave one cell's modulus a fifth too high. The moduli are Voigt's averages, an upper bound. Neighbours are counted within 0.4 Å of the sum of their covalent radii but not across four-membered rings, and their means are over the atoms. The mean bond length averages each kind of bond's median. The formation energy is from the elements' crystals and molecules, whose runs had their own cutoff and k-meshes, with no correction. The electrons' responses are plain r²SCAN's. The spectrum is of independent electrons on a finer mesh, with the empty bands raised by HSE06's shift. Tauc's line is fitted where α is 100,000 to 400,000 per cm. The index is at 1550 nm, from that spectrum alone. The index leaves out the defects' absorption, below the Tauc gap or under 0.25 eV in r²SCAN. A nearly gapless cell's index can be a fifth from the others'.", "check_against_measurements": {"summary": "Against measurements on chalcogenide films and glasses, this method's mean error, and its root-mean-square error in a change, were: density 3% low and 4% (32 cases, and 1 with no value); Young's modulus 14% low and 20% (32 cases); index 7% high and 11% (18 cases); dielectric constant κ 4% high and 24% (8 cases, and 2 with no value); Tauc gap 22% low and 29% (27 cases). Over amorphous materials of all sorts, they were 1% high and 2% for 50 bond lengths, and 1% high and 13% for 53 coordination numbers. Between like materials the Tauc gap did no better than predicting no change. There were too few cases to judge dielectric constant κ. No formation energy or thermal conductivity was compared.", "properties": {"density": {"bar": "met", "least_change_taken_as_resolved": "10%"}, "Young's modulus": {"bar": "missed, with an error in a change of 20%, against a bar of 13% and 44% for predicting no change", "least_change_taken_as_resolved": "22%"}, "refractive index": {"bar": "missed, with an error in a change of 11%, against a bar of 3.5% and 22% for predicting no change", "least_change_taken_as_resolved": "13%"}, "mean bond length": {"bar": "missed, with an error in a change of 2.7% among films, against a bar of 2% and 22% for predicting no change", "least_change_taken_as_resolved": "4%"}, "mean coordination number": {"bar": "missed, with an error in a change of 13% (15% among films), against a bar of 10% and 69% for predicting no change", "least_change_taken_as_resolved": "17%"}}, "failed": {"Tauc gap, between like materials": "an error in a change of 29%, against a bar of 9% and 24% for predicting no change"}}, "atoms_in_the_cell": {"Ag": 20, "Se": 14, "Te": 66}, "density_g_per_cm3": 6.439, "youngs_modulus_gpa": 27.199, "mean_coordination": 3.5, "mean_bond_length_angstrom": 2.839, "formation_energy_ev_per_atom": 0.061, "bulk_modulus_gpa": 26.152, "shear_modulus_gpa": 10.251, "failures": [], "structure_from_the_learned_potential": {"cubic_cell_side_angstrom": 14.28, "positions_angstrom": {"Ag": [[8.835, 7.414, 4.211], [6.813, 13.106, 12.255], [10.961, 6.388, 7.972], [1.686, 11.762, 6.655], [10.626, 0.268, 9.435], [2.928, 10.585, 12.522], [1.56, 13.263, 2.323], [5.401, 1.415, 5.703], [3.002, 10.764, 1.866], [12.79, 4.459, 5.449], [13.722, 7.331, 3.314], [7.578, 7.924, 10.746], [3.746, 6.63, 3.404], [2.651, 14.181, 8.288], [1.223, 4.01, 10.17], [13.685, 0.025, 8.737], [12.584, 3.932, 11.162], [6.809, 5.29, 9.52], [9.046, 9.752, 13.392], [6.109, 0.06, 8.29]], "Se": [[9.476, 12.752, 12.464], [9.746, 5.41, 13.22], [4.919, 11.115, 9.196], [0.076, 1.674, 10.82], [13.695, 4.718, 3.009], [12.14, 1.926, 6.135], [3.186, 1.963, 1.287], [12.756, 10.481, 11.656], [13.712, 1.314, 0.228], [1.229, 4.679, 6.145], [2.909, 10.078, 9.836], [7.131, 10.477, 11.814], [0.268, 11.006, 1.305], [12.164, 2.257, 8.573]], "Te": [[0.408, 1.195, 6.115], [5.523, 11.545, 0.877], [0.81, 4.879, 14.032], [5.171, 4.813, 4.898], [1.631, 7.18, 5.137], [10.079, 5.286, 5.603], [13.414, 5.073, 8.63], [3.657, 4.52, 1.117], [13.603, 10.035, 7.84], [9.456, 4.446, 9.611], [3.198, 2.604, 8.683], [10.294, 8.009, 10.041], [5.23, 9.206, 13.139], [9.788, 13.467, 3.956], [1.575, 1.687, 12.93], [0.574, 7.991, 11.413], [11.864, 1.271, 3.091], [11.705, 9.369, 13.78], [5.978, 2.838, 8.021], [8.628, 13.597, 7.49], [13.82, 10.083, 3.807], [4.466, 12.45, 6.757], [0.584, 7.642, 0.551], [10.941, 10.608, 3.158], [3.089, 13.082, 14.145], [5.435, 9.776, 4.925], [6.067, 13.799, 2.56], [6.298, 4.057, 2.201], [10.971, 7.537, 2.243], [8.056, 9.09, 8.178], [4.291, 2.085, 11.39], [0.812, 1.698, 2.379], [12.034, 12.206, 0.9], [2.494, 10.021, 4.532], [7.38, 3.093, 13.941], [14.135, 12.999, 4.819], [6.478, 8.083, 2.92], [12.184, 8.151, 6.15], [11.786, 4.94, 1.31], [3.878, 13.887, 4.23], [10.808, 2.264, 12.668], [0.806, 7.404, 8.645], [0.524, 11.882, 12.793], [9.032, 2.963, 6.826], [2.397, 5.836, 11.881], [8.705, 1.988, 10.742], [4.715, 13.525, 10.506], [4.273, 7.004, 7.515], [12.169, 12.417, 7.107], [9.876, 3.133, 2.535], [11.888, 6.638, 12.146], [9.962, 11.784, 9.115], [7.034, 6.712, 7.021], [7.653, 11.925, 5.201], [8.027, 1.536, 4.499], [1.081, 12.114, 9.435], [11.768, 13.984, 12.014], [8.051, 10.332, 1.771], [5.864, 4.806, 12.131], [2.938, 3.112, 4.963], [7.608, 6.9, 13.384], [3.289, 7.996, 1.041], [9.799, 9.669, 5.749], [9.26, 13.192, 0.841], [4.719, 7.404, 10.249], [5.669, 0.884, 13.797]]}}, "structure_relaxed_by_dft": {"cubic_cell_side_angstrom": 14.444, "positions_angstrom": {"Ag": [[9.127, 7.684, 4.156], [6.721, 13.066, 12.509], [10.913, 6.328, 7.878], [1.627, 11.602, 6.831], [10.873, 0.249, 9.534], [2.686, 10.055, 11.863], [1.672, 13.334, 2.593], [6.279, 0.651, 6.364], [2.987, 10.685, 1.909], [13.102, 4.563, 5.39], [13.925, 7.377, 3.357], [7.678, 7.832, 10.902], [3.274, 6.42, 3.345], [2.648, 0.096, 8.485], [1.327, 4.342, 9.987], [13.761, 0.188, 9.131], [12.499, 4.082, 11.311], [6.902, 5.275, 9.557], [9.045, 9.926, 13.438], [6.746, 0.449, 9.296]], "Se": [[9.411, 13.016, 12.654], [9.861, 5.409, 13.546], [5.053, 11.546, 9.012], [0.137, 2.073, 10.849], [14.076, 4.705, 2.946], [12.471, 2.003, 6.191], [3.004, 1.974, 1.24], [12.623, 10.896, 11.62], [13.789, 1.222, 0.122], [1.136, 4.698, 6.493], [3.056, 10.345, 9.141], [7.155, 10.539, 11.705], [0.143, 11.337, 1.719], [12.254, 2.495, 8.545]], "Te": [[0.566, 1.207, 6.287], [5.426, 11.382, 0.621], [0.868, 4.9, 14.152], [5.132, 5.069, 4.985], [1.509, 7.261, 5.283], [10.412, 5.397, 5.315], [13.394, 5.11, 8.791], [3.621, 4.516, 1.205], [13.823, 10.31, 8.189], [9.556, 4.651, 9.891], [3.415, 2.722, 8.981], [10.421, 7.83, 10.184], [5.136, 9.41, 12.981], [9.707, 13.596, 4.138], [1.507, 1.787, 13.011], [0.61, 8.065, 11.599], [12.096, 0.946, 3.252], [11.783, 9.812, 13.769], [6.077, 2.858, 8.099], [8.708, 13.54, 7.94], [13.927, 10.181, 3.916], [4.129, 13.105, 6.602], [0.684, 7.668, 0.56], [10.892, 10.629, 3.107], [2.866, 13.156, 14.419], [5.476, 9.399, 4.77], [6.031, 13.59, 2.838], [6.117, 3.85, 2.604], [11.325, 7.745, 2.236], [8.399, 9.125, 8.36], [4.291, 2.169, 11.663], [0.564, 1.634, 2.358], [11.94, 12.393, 0.96], [2.37, 10.036, 4.548], [7.469, 2.931, 14.145], [14.254, 13.201, 5.145], [6.743, 7.928, 2.676], [12.294, 8.489, 6.475], [12.186, 4.862, 1.231], [3.708, 0.05, 4.097], [10.979, 2.177, 12.744], [0.771, 7.599, 8.752], [0.911, 12.102, 12.722], [9.1, 3.217, 6.457], [2.449, 5.927, 11.916], [8.967, 1.958, 10.728], [4.731, 13.656, 10.654], [4.806, 7.9, 7.317], [12.316, 12.725, 7.435], [10.378, 2.949, 2.333], [11.98, 6.678, 12.456], [10.312, 11.766, 9.522], [7.365, 6.845, 7.004], [7.381, 12.524, 5.425], [8.057, 1.742, 4.335], [1.076, 12.542, 9.748], [11.906, 13.992, 12.167], [7.911, 10.329, 1.607], [6.075, 4.718, 12.364], [2.96, 3.257, 5.324], [7.75, 6.883, 13.612], [3.403, 8.002, 1.017], [9.968, 9.893, 5.913], [9.222, 13.445, 0.783], [4.946, 7.115, 10.158], [5.862, 0.73, 14.152]]}}, "run_times": ["melt and quench on the learned potential PET-MAD-S 1.6 (with VASP's single points, to correct its pressure), 6 runs (100 atoms): 4,189 to 9,545 s each on 4 vCPUs (AMD EPYC).", "r²SCAN+rVV10 relaxation in VASP, 6 runs (100 atoms): 935 to 3,792 s each on 16 vCPUs (AMD EPYC, Intel Xeon).", "a step, with no result, 4 runs: 138 to 170 s each on 16 vCPUs (AMD EPYC).", "r²SCAN+rVV10 elastic constants in VASP, 6 runs (100 atoms): 1,488 to 2,141 s each on 16 vCPUs (AMD EPYC).", "HSE06 levels in VASP, 4 runs (100 atoms): 335 to 390 s each on 16 vCPUs (AMD EPYC, Intel Xeon).", "r²SCAN optical spectrum in VASP, 4 runs (100 atoms): 627 to 1,336 s each on 16 vCPUs (AMD EPYC, Intel Xeon)."]}